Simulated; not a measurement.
{"formula": "NiZr3S6", "space_group": "R-3", "property": "relaxed structure and formation energy", "method": {"name": "r²SCAN", "program": "dft", "known_error": "On magnetic metals in our tests, it missed measured formation enthalpies by 0.08 eV per atom and volumes by 2% on average. Its competing phases and elements may have used any of our builds. Put on one zero, their energies agreed within 0.13 meV per atom in nine of ten, but about one magnetic run in fifty ended in another state."}, "notes": ["A learned potential took the relaxation's first steps, and DFT finished it. No distortion of lower symmetry was looked for, except any that an order of spins or orbitals brings, so the crystal may be unstable against one.", "The hull is built from a list of measured and predicted phases of these elements, in the same method. Most of those were relaxed by a learned potential and then loosely by DFT, which in a few left the potential's cell as it was.", "In our tests the cohesive energies of 22 transition metals missed by 0.4 eV per atom on average, and a compound carries its elements' errors in proportion.", "The states at the Fermi level are averaged over about 0.1 eV.", "A label such as Zr1 counts that element's sites, in the structure's order.", "Through its 6 S, Ni shares faces with 2 Zr, and corners with 12 Zr. Through its 6 S, Zr1 shares edges with 6 Zr, and corners with 6 Ni. Through its 6 S, Zr2 shares a face with 1 Ni, edges with 6 Zr, and corners with 3 Ni.", "Without a U, r²SCAN can turn an insulating sulfide or selenide with moments into a metal, as r²SCAN did GaV₄S₈ in our tests, though most such metals had no gap in HSE06 either.", "r²SCAN can give a metal moments that are too large, or that the real one lacks, and can choose the wrong order."], "values": {"formation_energy_eV_per_atom": -1.574, "energy_above_hull_meV_per_atom": 61, "cohesive_energy_eV_per_atom": 5.52, "band_gap_eV": 0.0, "states_at_fermi_level_per_eV_per_atom": 0.34, "unenhanced_sommerfeld_coefficient_mJ_per_K2_per_mol_of_atoms": 0.8, "density_g_per_cm3": 4.42, "volume_Å3_per_atom": 19.71, "magnetic_order": "antiferromagnetic", "kind_of_order_is_decided_in_this_method": true, "net_moment_μB_per_formula_unit": 0.0, "dimensions_of_bonding": 3, "is_polar": false, "nearest_neighbours_Å": {"Ni–S": 2.45, "Zr–S": 2.55}, "neighbours": {"Ni": "6 S at 2.45 Å and 2 Zr at 3.04 Å [NiS₆ octahedron]", "Zr1": "6 S at 2.58 Å [ZrS₆ octahedron]", "Zr2": "6 S (3 at 2.55 and 3 at 2.60 Å) and 1 Ni at 3.04 Å [ZrS₆ octahedron, angles 84 to 94°]", "S": "1 Ni at 2.45 Å and 3 Zr (1 at 2.55, 1 at 2.58 and 1 at 2.60 Å)"}, "shortest_distances_of_other_pairs_Å": {"Zr–Zr": 3.61}, "lowest_mixture_of_other_formulas": [{"formula": "NiZr2S4", "space_group": "Cm", "share_of_atoms": 0.7, "formation_energy_eV_per_atom": -1.567, "structure_is_from": "the Materials Project"}, {"formula": "ZrS2", "space_group": "P-3m1", "share_of_atoms": 0.3, "formation_energy_eV_per_atom": -1.793, "structure_is_from": "the Materials Project"}], "energy_above_that_mixture_meV_per_atom": 61}, "structure": {"cell": {"a": 6.254, "c": 17.455}, "sites": [["Ni", "3a", 0, 0, 0], ["Zr", "3b", 0, 0, 0.5], ["Zr", "6c", 0, 0, 0.1742], ["S", "18f", 0.0057, 0.3244, 0.0801]], "relaxed_in": "r²SCAN", "before_relaxation": {"source": "a calculated one from the Alexandria database", "space_group": "R-3", "cell": {"a": 6.251, "c": 17.449}, "sites": [["Ni", "3a", 0, 0, 0], ["Zr", "3b", 0, 0, 0.5], ["Zr", "6c", 0, 0, 0.1735], ["S", "18f", 0.0055, 0.325, 0.0791]]}}, "notes_on_the_results": {"notes": ["The formation energy is relative to ferromagnetic fcc Ni, ω-Zr (lower in r²SCAN than its usual form) and orthorhombic S₈.", "Another structure of this formula, one built by analogy with a form of NiTi₃S₆, in space group P-31c, is level with the crystal, and has nearly the same volume.", "The relaxed crystal is itself among the listed phases, one built by analogy with a form of NiTi₃S₆."]}, "run_times": {"relaxation_and_ground_state": ["The learned potential PET-OMat, first guess at the structure, which DFT may not use (10 atoms): 9 s on 4 vCPUs (AMD EPYC).", "r²SCAN single point, 3 runs (10 atoms): from 10 s (4×4×4 k-mesh, spin-polarised) to 11 s (100 k-points, spin-polarised, light settings) on 4 vCPUs (AMD EPYC), summing to 31 s.", "r²SCAN single point, 11 runs (spin-polarised): from 8 s (10 atoms, 245 k-points, light settings) to 55 s (20 atoms, 224 k-points) on 16 vCPUs (AMD EPYC), summing to 3.6 min.", "r²SCAN relaxation, 2 runs (spin-polarised): 16 s (10 atoms, 6×6×6 k-mesh, 6 steps) and 64 s (20 atoms, 224 k-points, 4 steps) on 16 vCPUs (AMD EPYC).", "r²SCAN single point with band energies (20 atoms, 224 k-points, bands at 308 k-points, spin-polarised): 2.0 min on 16 vCPUs (AMD EPYC).", "Together these used 1.9 vCPU-hours."]}}